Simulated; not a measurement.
{"formula": "Ca2Rh", "space_group": "Fm-3m", "property": "electron–phonon coupling and superconductivity", "method": {"name": "An attempt at harmonic phonons and their coupling to the electrons by linear response in r²SCAN, without spin–orbit coupling, and then at the isotropic Eliashberg equations, with an assumed μ* of 0.13, the conventional value (arXiv:cond-mat/9604124), which we take at the phonons' root mean square energy", "program": "dft", "known_error": "In our tests, several metals that have been made had an imaginary phonon in PBEsol, and of the 48 that didn't, three had one in r²SCAN."}, "notes": ["The DFT code relaxed the crystal again in r²SCAN, where its volume is the same. Linear response gave its harmonic phonons and their coupling to the electrons, on a mesh that stands for a supercell 15 Å wide. The electrons' smearing of 0.4 eV, with which the phonons were calculated, can hide a weak charge-density wave. For the sums over the Fermi surface, the phonons and their coupling were interpolated onto a much denser mesh.", "The remaining notes are on the crystal's structure and ground state.", "A real form can lie above another if it is made at high pressure or temperature. DFT can also misrank two forms, as r²SCAN puts rutile above anatase, and hcp Co above bcc."], "caution": "Some of these results are doubtful; see the notes after them.", "structure": {"cell": {"a": 6.878}, "sites": [["Ca", "8c", 0.25, 0.25, 0.25], ["Rh", "4a", 0, 0, 0]], "relaxed_in": "r²SCAN", "starting_structure": "a calculated one from the Materials Project"}, "values": {"electron_phonon_coupling_lambda": null, "superconducting_temperature_K": null}, "ground_state": {"method": "r²SCAN", "program": "dft", "energy_above_hull_meV_per_atom": 118, "magnetic_order": "none"}, "notes_on_the_results": {"notes": ["No value is given. Its phonons are real at the calculated wavevectors but come out imaginary between them, as they do in a crystal that is nearly unstable, or on a mesh that is too coarse. One such is 0.1i meV, which may be a real instability or the interpolation's fault. There were 7 runs, in which the phonons' mesh, the k-points and the Fermi surface's mesh stood for supercells of the following widths. At 15, 44 and 117 Å, the Fermi surface wasn't well resolved, and λ was 0.37. At 15, 44 and 156 Å, the Fermi surface wasn't well resolved, and λ was 0.33. At 15, 44 and 204 Å, some phonons came out imaginary between the calculated wavevectors, and λ was 0.30. At 19, 39 and 204 Å, a calculated phonon was imaginary, at 0.8i meV. At 19, 58 and 204 Å, some phonons came out imaginary between the calculated wavevectors. At 24, 73 and 204 Å, the same happened. At 29, 58 and 204 Å, the same happened. No larger mesh was tried, by our limits on a calculation's memory and time. The last run that gave numbers is the one at 15, 44 and 204 Å.", "The run's numbers follow all the same. They may be far off.", "Coupling: λ = 0.30, with 0.86 states per eV per atom at r²SCAN's Fermi level. The phonons that couple have a logarithmic mean of 9.1 meV and a root mean square of 13.4 meV, so λ⟨ω²⟩ = 54 meV². That product goes inversely as the mass of the atoms that move, so it weighs light atoms most, and compares the strength of scattering only between crystals of like masses. The highest phonon is 28.3 meV.", "Phonons under 8.8 meV give half of λ. By wavevector, the 39% of the zone that couples most strongly gives half. The three lowest of the 9 branches give 65%. By the atoms that move, Ca gives 0.19 and Rh gives 0.11.", "Transition: the isotropic Eliashberg equations give none down to 0.1 K with an assumed repulsion of μ* = 0.13, or even 0.10.", "The coupling makes the electrons 1 + λ = 1.30 times as heavy, and with that their heat capacity over the temperature is γ = 7.88 mJ/(mol K²) per formula unit. The bands alone give a plasma energy of E = 3.8 eV and a Fermi speed of v = 0.42 × 10⁶ m/s, in the mean over directions. With no isotropic transition, no gap, penetration depth or coherence length is given.", "With an eighth of the points on the mesh for the Fermi surface, λ comes out within 1%. The full mesh's density of states is within 3% of the converged one. These numbers are from the run at 15, 44 and 204 Å. The usual correction of the interpolated phonons, from a finer mesh of k-points, couldn't be had, so they are interpolated plainly, which can put λ a fifth or more off.", "The remaining notes are on the crystal's structure and ground state.", "Another structure of this formula, one from Alexandria in space group I4/mcm, lies 101 meV per atom below the crystal."]}, "run_times": {"this_property": ["r²SCAN single point (3 atoms, 5×5×5 k-mesh): 5 s on 4 vCPUs (AMD EPYC).", "r²SCAN relaxation, 2 runs (3 atoms, 2 steps): 7 s (8×8×8 k-mesh) and 11 s (14×14×14 k-mesh) on 4 vCPUs (AMD EPYC).", "r²SCAN DFPT electron–phonon coupling with its ground state, Boltzmann resistivity and Eliashberg equations, 2 runs (3 atoms, 9×9×9 k-mesh, 3×3×3 q-mesh): 2.0 min (24×24×24 fine k- and q-mesh) and 2.5 min (32×32×32 fine k- and q-mesh) on 16 vCPUs (AMD EPYC).", "r²SCAN DFPT electron–phonon coupling with its ground state, Boltzmann resistivity and Eliashberg equations (3 atoms, 9×9×9 k-mesh, 3×3×3 q-mesh, 42×42×42 fine k- and q-mesh): 82 s on 60 vCPUs (AMD EPYC).", "r²SCAN DFPT electron–phonon coupling with its ground state, Boltzmann resistivity and Eliashberg equations, completed despite an imaginary phonon, 7 runs (3 atoms): from 1.7 min (12×12×12 k-mesh, 4×4×4 q-mesh, 42×42×42 fine k- and q-mesh) to 4.0 min (12×12×12 k-mesh, 6×6×6 q-mesh, 42×42×42 fine k- and q-mesh) on 60 vCPUs, summing to 20 min.", "r²SCAN DFPT electron–phonon coupling with its ground state, Boltzmann resistivity and Eliashberg equations, completed despite an imaginary phonon (3 atoms, 8×8×8 k-mesh, 4×4×4 q-mesh, 28×28×28 fine k- and q-mesh): 2.4 min on 16 vCPUs (AMD EPYC).", "Together these used 24 vCPU-hours.", "Of these, the runs added for the Boltzmann equation for a metal (methods run: r²SCAN, r²SCAN DFPT) used 9.6 vCPU-hours.", "Of these, the runs added for Eliashberg theory (methods run: r²SCAN DFPT) used 14 vCPU-hours.", "A calculation may also rest on runs that weren't added for it."]}}